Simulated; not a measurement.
{"formula": "Cs5P5Se12", "space_group": "P-4", "property": "the gap, split-off energies, and Rashba and valley splittings of an insulator", "method": {"name": "a study of the band edges with spin–orbit coupling, starting from the crystal as relaxed in r²SCAN+rVV10", "program": "dft", "settings": {"functional": "r2SCAN"}, "run_in": "r²SCAN with spin–orbit coupling", "as_run": ["The DFT code calculated the crystal again in r²SCAN with spin–orbit coupling, self-consistently and with no atom moved."], "in_general": "The DFT code finds the band edges self-consistently with spin–orbit coupling, on the ground state's structure. A Rashba or other linear coefficient is half the slope at which the spins' branches part, from where time reversal joins them. In r²SCAN, split-off energies lie typically 5% under the measurements in Carrier and Wei (arXiv:cond-mat/0403409). One giant Rashba splitting matches Sakano's photoemission (arXiv:1205.3005). The gaps are too narrow. The DFT code gives the levels and spins. Our own scripts take their differences and slopes, and take the crystal field out of a split-off energy by Hopfield's model."}, "notes": ["The DFT code calculated the crystal again in r²SCAN with spin–orbit coupling, self-consistently and with no atom moved."], "structure": {"cell": {"a": 13.877, "c": 7.524}, "sites": [["Cs", "2e", 0, 0, 0.2478], ["Cs", "4h", 0.0334, 0.3239, 0.2541], ["Cs", "4h", 0.3141, 0.3455, 0.7299], ["P", "2g", 0, 0.5, 0.7555], ["P", "4h", 0.1132, 0.7444, 0.7469], ["P", "4h", 0.2016, 0.6066, 0.7328], ["Se", "4h", 0.0352, 0.314, 0.7487], ["Se", "4h", 0.1301, 0.5209, 0.9577], ["Se", "4h", 0.1487, 0.8231, 0.5071], ["Se", "4h", 0.151, 0.816, 0.9925], ["Se", "4h", 0.1629, 0.5335, 0.4888], ["Se", "4h", 0.3508, 0.6292, 0.782]], "relaxed_in": "r²SCAN+rVV10", "starting_structure": "a measured one from the Crystallography Open Database"}, "values": {"band_gap_with_spin–orbit_coupling_in_r²SCAN_in_eV": 1.72, "split-off_energy_of_the_valence_edge_in_r²SCAN_in_eV": null, "spin_splitting_at_the_valence_edge_in_r²SCAN_in_meV": 16, "linear_coefficient_of_the_valence_edge's_spin_splitting_in_r²SCAN_in_eV_Å": 0.21, "share_of_Rashba's_pattern_in_the_valence_edge's_spins_in_r²SCAN_in_%": 0, "share_of_the_valence_edge's_spins_on_one_axis_in_r²SCAN_in_%": 50, "overall_share_of_the_valence_edge's_spins_on_one_axis_in_r²SCAN_in_%": 50, "split-off_energy_of_the_conduction_edge_in_r²SCAN_in_eV": null, "spin_splitting_at_the_conduction_edge_in_r²SCAN_in_meV": 0, "linear_coefficient_of_the_conduction_edge's_spin_splitting_in_r²SCAN_in_eV_Å": 0.02, "share_of_Rashba's_pattern_in_the_conduction_edge's_spins_in_r²SCAN_in_%": 0, "share_of_the_conduction_edge's_spins_on_one_axis_in_r²SCAN_in_%": null, "overall_share_of_the_conduction_edge's_spins_on_one_axis_in_r²SCAN_in_%": null, "valley_splitting_of_the_valence_edge_in_r²SCAN_in_meV": 0}, "notes_on_the_results": {"notes": ["Band gap with the coupling: 1.72 eV, indirect, from a point near k = (0.08, 0, 0) to M, against 1.73 eV without it. Here k is in the reciprocal axes of the conventional cell.", "Without the coupling, neither edge is a threefold level that lies clear of the other bands, so no split-off energy is given.", "Spins at the valence edge: the band's two branches lie 16 meV apart. The edge lies 0.038 Å⁻¹ from Γ, where time reversal makes them meet, and 2.0 meV higher than the band there. Near Γ they part by 2αk, with a linear coefficient α of 0.21 eV Å across [0 0 1] and next to nothing along it. The spins turn the opposite way to k as k goes round the point, in Dresselhaus's pattern. Their component along any one axis makes up at most 50% of their squared length, with each direction of k weighted by its splitting squared. Rashba's pattern makes up 0% of the spins' squared length, with the same weights.", "Spins at the conduction edge: the band's two branches lie within 1 meV of each other. Near M they have no splitting that is linear in k, or one with a coefficient under 0.05 eV Å. The fit gives about 0.024, which is too small for this tool to resolve."]}, "run_times": {"this_calculation": ["r²SCAN single point (44 atoms, 8 k-points): 66 s on 4 vCPUs (Intel Xeon).", "r²SCAN single point (44 atoms, 45 k-points): 43 s on 16 vCPUs (AMD EPYC).", "r²SCAN single point with band energies, 2 runs (44 atoms, 8 k-points): 70 s (bands at 10 k-points) and 4.8 min (bands at 45 k-points) on 16 vCPUs (Intel Xeon).", "r²SCAN+SOC single point with band energies (44 atoms, 8 k-points, with a search for the band edges over many further k-points): 7.5 min on 16 vCPUs (AMD EPYC).", "Together these used 3.8 vCPU-hours."]}}